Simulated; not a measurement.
{"formula": "Tl2CaCeSe4", "space_group": "P2/m", "property": "effective masses", "method": {"name": "r²SCAN+rVV10 without spin–orbit coupling or phonons, as the bare bands' conductivity masses, averaged over each edge's carriers at 300 K", "program": "The DFT code and BoltzTraP2 26.3.1"}, "notes": ["A carrier's mass is the harmonic mean over directions.", "The distance to the next band is the least at one k-point, among the states within 0.1 eV of the edge.", "A density-of-states mass gives the effective density of states at 300 K, and can lie under the conductivity mass where a band isn't parabolic.", "Spin–orbit coupling on its heavy atoms can change the masses markedly.", "Values are capped at 50 mₑ. A heavier mass is only rough, and the interpolation's noise can make it far too light.", "Coordinates of k are in the reciprocal axes of the conventional cell.", "The remaining notes are on the crystal's structure and ground state.", "r²SCAN leaves the 4f electron of trivalent Ce at the Fermi level, which can make an insulator a metal. A partly filled 4f shell has several states in r²SCAN, and a calculation can end in one that is up to 0.1 eV per atom above the lowest.", "The ground state's two gaps alone don't show whether spin–orbit coupling has inverted the bands.", "With spin–orbit coupling a gap in r²SCAN+rVV10 is usually too narrow, unless the bands are inverted, so it needn't be nearer the real one than the gap without."], "caution": "Some of these results are doubtful; see the notes after them.", "values": {"electron_mass_mₑ": 22, "electron_masses_by_direction_mₑ": {"along b": 9.2, "along [101]": 37, "at 6° from [10−1]": "over 50"}, "electron_density_of_states_mass_mₑ": 19, "effective_density_of_conduction_states_at_300_K_per_cm3": 2.2e+21, "conduction_bottom_at": "zone-boundary point k = (0, 0.5, 0)", "distance_to_the_next_conduction_band_eV": 0.01, "hole_mass_mₑ": 0.68, "hole_masses_by_direction_mₑ": {"at 6° from the normal to the ab plane": 0.38, "along b": 0.87, "at 6° from a": 1.6}, "hole_density_of_states_mass_mₑ": 0.79, "effective_density_of_valence_states_at_300_K_per_cm3": 1.8e+19, "valence_top_at": "zone-boundary point k = (0, 0, 0.5)", "distance_to_the_next_valence_band_eV": 0.63}, "structure": {"cell": {"a": 7.247, "b": 4.258, "c": 7.977, "beta": 107.78}, "sites": [["Tl", "1a", 0, 0, 0], ["Tl", "1e", 0.5, 0.5, 0], ["Ca", "1f", 0, 0.5, 0.5], ["Ce", "1g", 0.5, 0, 0.5], ["Se", "2m", 0.2486, 0, 0.7086], ["Se", "2n", 0.2722, 0.5, 0.2908]], "relaxed_in": "r²SCAN+rVV10", "starting_structure": "a calculated one from the Alexandria database"}, "ground_state": {"method": "r²SCAN+rVV10", "program": "dft", "energy_above_hull_meV_per_atom": 23, "magnetic_order": "none"}, "notes_on_the_results": {"notes": ["Electrons, whose edge lies at the zone-boundary point k = (0, 0.5, 0): 9.24 mₑ along b, 37.2 along [101] and 820 at 6° from [10−1], with a harmonic mean of 22.0. Their density-of-states mass, with all bands and valleys, is 19.4 mₑ. At the edge's own wavevector, the next band lies 0.05 eV higher. Among the states within 0.1 eV of the edge, that vertical distance falls to about 0.01 eV.", "The gap of these bands, 0.30 eV, is well under HSE06's with spin–orbit coupling, 0.70, so their edges may be other states than the real ones, or have other shapes.", "The conduction band may be cerium's 4f, which r²SCAN misplaces.", "The remaining notes are on the crystal's structure and ground state.", "In r²SCAN+rVV10, a gap as narrow as this crystal's is often half the real one, or less.", "Its Ce comes out tetravalent, with no moment, which is doubtful in a compound without N, O, F or Cl: in our tests Ce was trivalent in all 30 such compounds that had a gap and a measured structure, though most of their formulas ask for that. So the real crystal, if it exists, may have moments on Ce, and then a narrower gap or none, whatever the method's usual error."], "on_the_method": {"known_error": "We have no test on bands as narrow as its electrons', whose masses depend strongly on the functional, and whose real carriers often hop as small polarons."}}, "run_times": {"this_property": ["r²SCAN+rVV10 single point with band energies, 5 runs (8 atoms, 100 k-points): from 7 s (bands at 72 k-points) to 16 s (bands at 320 k-points) on 16 vCPUs, summing to 64 s.", "BoltzTraP2, band interpolation and Boltzmann transport (8 atoms, 8 bands, 589 irreducible k-points): 9 s on 4 vCPUs (AMD EPYC).", "Together these used 18 vCPU-minutes."]}}